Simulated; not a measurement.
{"formula": "CaBi2TeO8", "space_group": "Cmmm", "property": "Bader charges", "method": {"name": "r²SCAN, with Bader's analysis of the density", "program": "our DFT code", "known_error": "In our tests on over 100 crystals, our DFT code's and VASP's mean charges of an element differed by 0.01 e in the median, and by about 0.3 e at most, in perchlorates, where our DFT code's match a calculation with all the electrons."}, "notes": ["Sites are numbered by element in the order of the structure's list, and are given only where an element's atoms differ by 0.05 e or more.", "A Bader charge is not an oxidation state: in a salt it's usually smaller, and in an alloy it also counts how the atoms share the space.", "Our own script averages the atoms' charges, and gives any maximum of the density on a bond between two like atoms of a non-metal or metalloid to those atoms.", "Electrons between the atoms, as in an electride, count as an atom's unless the density has a maximum there.", "The values leave out spin–orbit coupling."], "caution": "The crystal's structure or ground state is in some doubt; see the notes after the results.", "values": {"mean_charges_e": {"Ca": 1.63, "Bi": 2.29, "Te": 3.39, "O": -1.2}, "charges_of_unlike_sites_e": {"O1": -1.18, "O2": -1.16, "O3": -1.23}, "mean_basin_volumes_Å3": {"Ca": 12.0, "Bi": 15.6, "Te": 8.9, "O": 14.8}}, "structure": {"cell": {"a": 6.997, "b": 7.084, "c": 6.887}, "sites": [["Ca", "2a", 0, 0, 0], ["Bi", "4l", 0, 0.5, 0.2507], ["Te", "2d", 0, 0, 0.5], ["O", "4i", 0, 0.3189, 0], ["O", "4j", 0, 0.2787, 0.5], ["O", "8o", 0.1837, 0, 0.2908]], "relaxed_in": "r²SCAN", "starting_structure": "a calculated one from the Alexandria database"}, "ground_state": {"method": "r²SCAN", "program": "our DFT code", "energy_above_hull_meV_per_atom": 109, "magnetic_order": "none"}, "notes_on_the_results": {"notes": ["The remaining notes are on the crystal's structure and ground state.", "By the formula's charges, its Bi has a partly filled s shell, so in the real crystal those ions may split into two valences and open a gap. In our tests BaBiO₃, SrBiO₃ and BiO₂ were metals with one Bi site, but had gaps in lower forms with two."]}, "run_times": {"this_property": ["Our DFT code, r²SCAN single point with Bader charges (12 atoms, 500 k-points): 30 s on 4 vCPUs (AMD EPYC)."]}}